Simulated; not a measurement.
{"material": "amorphous Y₀.₅Zr₀.₅O₁.₅N₀.₁₇ on GaN", "family": "amorphous insulators on GaN and silicon carbide", "design": {"channel": "GaN", "host": "Zr", "guest": "Y", "share": 0.5, "nitrogen": 0.1}, "what": "one cell of amorphous Y₀.₅Zr₀.₅O₁.₅N₀.₁₇", "formula": "Y18Zr18N6O54", "method": "Quenched from the melt with the learned potential PET-MAD, which also gave the vibrations, and relaxed with its cell in r²SCAN (our DFT code). The gap with vibrations is from one snapshot, so its difference from the gap at rest is noisy. A gap is at Γ. It passes over one filled level for every 20 anions, and up to as many empty ones that are spread over fewer than ten atoms. The optical permittivity is from r²SCAN in VASP.", "check_against_measurements": {"summary": "Barriers for holes were compared with 18 photoemission values from three groups, mostly of simple oxides on GaN. A change of insulator within one group's values was 0.63 eV off, against 1.03 eV for predicting no change, but among the metal oxides alone it was hardly better than predicting no change. Barriers for electrons failed the same check (1.6 eV off, no better than no change), and oxynitrides, the interface's own dipole and the other properties are unchecked.", "properties": {"barrier for holes": {"bar": "missed, with an error in a change of 0.63 eV, where 0.5 was allowed and predicting no change gives 1.03", "least_change_taken_as_resolved": "0.65 eV"}}, "failed": {"barrier for electrons": "an error in a change of 1.63 eV, against a bar of 0.50 and 1.60 for predicting no change"}}, "known_limit": "Against 12 measured cases on GaN and SiC, ten of this method's conduction edges were within about 0.8 eV, as often high as low. MgO's was about 3 eV too low, and that of an oxide of Al and Ti 1.5 eV too high. So a change in the barrier for electrons between insulators was no better than predicting none.", "caveats": ["By our own rule, a cell is partly crystallised if its cations' strongest Bragg peak is over half a perfect crystal's. Glassy ones have 0.15 to 0.4 of it, and some lie between.", "The hybrid's gaps of these glasses can miss those of real films by about 2 eV either way. Silica's is 9.9 eV against a measured 8.9 (Afanas'ev and Stesmans, 2000), and MgO's barriers on GaN are 2.3 eV for holes and 0.1 for electrons, against a measured 1.2 and 2.8 (Supardan and colleagues, 2019)."], "quench_ps": 13.8, "partly_crystallised": true, "density_g_cm3": 4.937, "optical_permittivity_zz": 4.2, "gap_ev": {"r2scan": 3.583, "hse06": 4.444, "dielectric_dependent_pbe0": 5.095, "dielectric_dependent_pbe0_with_vibrations": 4.756}, "cations": {"Y": {"anions_around": 6.278, "median_bond_angstrom": 2.299}, "Zr": {"anions_around": 5.833, "median_bond_angstrom": 2.114}}, "largest_force_left_ev_angstrom": 0.045, "structure_from_learned_potential": {"lattice_angstrom": [[11.236, 0.0, 0.0], [0.0, 11.236, 0.0], [0.0, 0.0, 11.236]], "sites_fractional": [["O", 0.9334, 0.4237, 0.9399], ["O", 0.6835, 0.4005, 0.891], ["Y", 0.3879, 0.3969, 0.6221], ["Y", 0.7745, 0.6766, 0.2556], ["O", 0.9481, 0.8917, 0.0229], ["Zr", 0.3077, 0.7739, 0.1868], ["O", 0.6353, 0.6888, 0.6518], ["O", 0.49, 0.2408, 0.548], ["Zr", 0.4813, 0.0368, 0.1026], ["Y", 0.8755, 0.9693, 0.3752], ["O", 0.3336, 0.4661, 0.4453], ["Zr", 0.8818, 0.7868, 0.8955], ["O", 0.2753, 0.9076, 0.3068], ["Y", 0.1349, 0.1531, 0.6457], ["Zr", 0.1617, 0.061, 0.2803], ["O", 0.1671, 0.7144, 0.0931], ["Y", 0.0234, 0.4999, 0.7723], ["O", 0.234, 0.9277, 0.9829], ["O", 0.0574, 0.6511, 0.6482], ["O", 0.3991, 0.776, 0.5301], ["Zr", 0.8351, 0.1566, 0.5964], ["N", 0.7269, 0.01, 0.5251], ["Zr", 0.453, 0.7258, 0.6916], ["Y", 0.4259, 0.1852, 0.3691], ["Zr", 0.7226, 0.8443, 0.602], ["O", 0.1649, 0.824, 0.5073], ["Y", 0.9762, 0.251, 0.1427], ["O", 0.2046, 0.5438, 0.8983], ["N", 0.8456, 0.507, 0.6638], ["O", 0.3988, 0.6357, 0.071], ["O", 0.0688, 0.5308, 0.4313], ["O", 0.3354, 0.1096, 0.2017], ["Y", 0.0253, 0.8546, 0.6284], ["Zr", 0.3111, 0.9319, 0.4906], ["Zr", 0.7761, 0.4951, 0.0329], ["Zr", 0.0757, 0.019, 0.9595], ["O", 0.4849, 0.9297, 0.9332], ["Y", 0.5605, 0.7392, 0.0115], ["O", 0.4113, 0.3869, 0.0553], ["O", 0.4709, 0.0163, 0.4683], ["Zr", 0.3776, 0.5159, 0.9249], ["Zr", 0.2789, 0.2578, 0.1019], ["Y", 0.7975, 0.9947, 0.0971], ["Zr", 0.5641, 0.0869, 0.605], ["O", 0.9224, 0.1303, 0.9865], ["O", 0.2411, 0.1123, 0.4411], ["O", 0.0037, 0.6547, 0.8988], ["O", 0.6501, 0.5982, 0.1274], ["O", 0.3212, 0.6512, 0.3071], ["O", 0.1346, 0.3712, 0.104], ["N", 0.6373, 0.1074, 0.004], ["O", 0.3813, 0.1484, 0.9846], ["O", 0.2769, 0.0089, 0.657], ["O", 0.1318, 0.1274, 0.1002], ["Zr", 0.6917, 0.542, 0.7535], ["Y", 0.0697, 0.5493, 0.0619], ["O", 0.3139, 0.3265, 0.2668], ["O", 0.7723, 0.8667, 0.2457], ["Zr", 0.6369, 1.0, 0.8548], ["O", 0.8475, 0.1165, 0.2389], ["N", 0.7131, 0.144, 0.7415], ["O", 0.8311, 0.8629, 0.7376], ["O", 0.7946, 0.3457, 0.1324], ["O", 0.57, 0.909, 0.6916], ["O", 0.3416, 0.5888, 0.6691], ["O", 0.8952, 0.5903, 0.1338], ["O", 0.7186, 0.8665, 0.9574], ["O", 0.5844, 0.4521, 0.6385], ["O", 0.3341, 0.8185, 0.7906], ["O", 0.984, 0.044, 0.5572], ["O", 0.51, 0.6244, 0.8527], ["O", 0.571, 0.3826, 0.34], ["O", 0.7607, 0.6376, 0.9019], ["O", 0.8771, 0.7845, 0.5026], ["O", 0.4805, 0.1074, 0.7766], ["Y", 0.1648, 0.3617, 0.4095], ["Y", 0.4232, 0.4882, 0.2572], ["O", 0.0347, 0.9487, 0.2802], ["O", 0.9565, 0.241, 0.7151], ["N", 0.7752, 0.5616, 0.4131], ["Y", 0.8347, 0.2547, 0.8652], ["O", 0.4717, 0.8583, 0.1502], ["Y", 0.7074, 0.2431, 0.2738], ["Y", 0.1829, 0.7527, 0.8973], ["Zr", 0.9213, 0.5957, 0.5167], ["Y", 0.2402, 0.641, 0.4999], ["N", 0.777, 0.2743, 0.4688], ["O", 0.1716, 0.1094, 0.8375], ["O", 0.0518, 0.8809, 0.8211], ["O", 0.5643, 0.1195, 0.2448], ["Y", 0.5283, 0.2584, 0.9004], ["O", 0.0692, 0.2226, 0.311], ["O", 0.193, 0.3294, 0.6016], ["Zr", 0.3344, 0.0036, 0.8347], ["Zr", 0.6809, 0.4242, 0.4857], ["O", 0.4024, 0.3767, 0.8164]]}, "structure_after_r2scan": {"lattice_angstrom": [[11.24, 0.001, 0.121], [0.001, 11.079, -0.111], [0.121, -0.111, 11.321]], "sites_fractional": [["O", 0.9357, 0.4249, 0.9335], ["O", 0.683, 0.402, 0.8934], ["Y", 0.3821, 0.3982, 0.6296], ["Y", 0.7789, 0.6767, 0.2609], ["O", 0.9487, 0.8888, 0.0219], ["Zr", 0.3078, 0.7695, 0.1873], ["O", 0.6349, 0.686, 0.6557], ["O", 0.4885, 0.2449, 0.5488], ["Zr", 0.4812, 0.0365, 0.0985], ["Y", 0.8711, 0.9785, 0.3731], ["O", 0.3331, 0.4613, 0.451], ["Zr", 0.884, 0.7853, 0.8908], ["O", 0.279, 0.9083, 0.3105], ["Y", 0.134, 0.1567, 0.652], ["Zr", 0.164, 0.0615, 0.2844], ["O", 0.1739, 0.7143, 0.0852], ["Y", 0.0263, 0.48, 0.7573], ["O", 0.2326, 0.9276, 0.9753], ["O", 0.0559, 0.6477, 0.6408], ["O", 0.4031, 0.7762, 0.5285], ["Zr", 0.8349, 0.1619, 0.6018], ["N", 0.7306, 0.0091, 0.53], ["Zr", 0.4533, 0.7272, 0.6896], ["Y", 0.4307, 0.1902, 0.3681], ["Zr", 0.7228, 0.8404, 0.598], ["O", 0.1701, 0.8287, 0.5144], ["Y", 0.979, 0.2507, 0.1457], ["O", 0.2099, 0.5434, 0.8972], ["N", 0.8441, 0.5027, 0.6633], ["O", 0.4066, 0.6292, 0.084], ["O", 0.0653, 0.5213, 0.431], ["O", 0.3382, 0.1086, 0.2015], ["Y", 0.0202, 0.8537, 0.6239], ["Zr", 0.3174, 0.9338, 0.4908], ["Zr", 0.7796, 0.4991, 0.0313], ["Zr", 0.076, 0.0174, 0.9595], ["O", 0.4866, 0.9275, 0.9291], ["Y", 0.5664, 0.7374, 0.0128], ["O", 0.4154, 0.3825, 0.0578], ["O", 0.4761, 0.0204, 0.464], ["Zr", 0.3784, 0.5148, 0.933], ["Zr", 0.2793, 0.2561, 0.1023], ["Y", 0.7958, 0.9948, 0.0956], ["Zr", 0.5653, 0.0896, 0.6039], ["O", 0.9241, 0.1297, 0.9895], ["O", 0.2421, 0.1248, 0.4428], ["O", 0.0047, 0.6516, 0.8912], ["O", 0.6562, 0.6014, 0.1317], ["O", 0.311, 0.6488, 0.3096], ["O", 0.1359, 0.3696, 0.0975], ["N", 0.6398, 0.1092, 0.999], ["O", 0.3805, 0.1458, 0.9829], ["O", 0.2869, 0.0219, 0.6547], ["O", 0.1318, 0.1218, 0.1054], ["Zr", 0.6911, 0.5395, 0.755], ["Y", 0.0707, 0.5485, 0.0515], ["O", 0.3099, 0.3275, 0.2662], ["O", 0.7741, 0.8695, 0.2455], ["Zr", 0.6389, 0.9973, 0.8516], ["O", 0.848, 0.1194, 0.2372], ["N", 0.7137, 0.1468, 0.7432], ["O", 0.8267, 0.8595, 0.7356], ["O", 0.7965, 0.3431, 0.1218], ["O", 0.5688, 0.9097, 0.6865], ["O", 0.3377, 0.5927, 0.6679], ["O", 0.8988, 0.5908, 0.1335], ["O", 0.7202, 0.8673, 0.9569], ["O", 0.58, 0.4511, 0.6447], ["O", 0.3314, 0.8249, 0.7823], ["O", 0.9852, 0.0489, 0.5644], ["O", 0.5036, 0.628, 0.8562], ["O", 0.564, 0.3773, 0.3401], ["O", 0.7567, 0.6387, 0.9037], ["O", 0.8763, 0.7799, 0.4974], ["O", 0.4845, 0.1097, 0.7768], ["Y", 0.167, 0.3543, 0.4169], ["Y", 0.4208, 0.4892, 0.2579], ["O", 0.039, 0.9467, 0.2941], ["O", 0.9549, 0.2523, 0.7194], ["N", 0.7707, 0.5531, 0.4127], ["Y", 0.8325, 0.2534, 0.8752], ["O", 0.4705, 0.8591, 0.1468], ["Y", 0.7063, 0.2488, 0.2666], ["Y", 0.1826, 0.7514, 0.8869], ["Zr", 0.9164, 0.5874, 0.5148], ["Y", 0.2352, 0.6396, 0.5039], ["N", 0.7664, 0.2674, 0.4698], ["O", 0.1703, 0.1128, 0.8389], ["O", 0.0482, 0.8817, 0.8163], ["O", 0.5676, 0.1206, 0.2379], ["Y", 0.5303, 0.2601, 0.9008], ["O", 0.0667, 0.2231, 0.313], ["O", 0.1789, 0.3448, 0.6189], ["Zr", 0.3358, 0.0085, 0.8325], ["Zr", 0.6708, 0.4189, 0.488], ["O", 0.4015, 0.3762, 0.8205]]}, "run_times": ["r²SCAN and HSE06 on the channel's crystal in our DFT code (4 atoms): 11 s on 16 vCPUs (Intel Xeon).", "melt, quench and vibrations of the glass with PET-MAD, 6 runs (96 atoms): 1,442 to 2,959 s each on 4 vCPUs (AMD EPYC).", "r²SCAN relaxation of the glass in our DFT code, 6 runs (96 atoms): 143 to 380 s each on 16 vCPUs (AMD EPYC, Intel Xeon).", "levels of the glass in our DFT code, once with HSE06 and twice with dielectric-dependent PBE0, 6 runs (96 atoms): 178 to 672 s each on 16 vCPUs (AMD EPYC, Intel Xeon).", "melt and quench of the insulator on the channel with PET-MAD, 10 runs (283 atoms): 654 to 1,534 s each on 16 vCPUs (AMD EPYC, Intel Xeon).", "r²SCAN relaxation of the stack in our DFT code, 10 runs (373 atoms): 397 to 1,052 s each on 16 vCPUs (AMD EPYC, Intel Xeon)."]}